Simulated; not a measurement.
{"formula": "RbTlCoI4", "space_group": "P2_1/m", "property": "Bader charges", "method": {"name": "r²SCAN+U+rVV10 (U = 2.3 eV on Co), with Bader's analysis of the density", "program": "our DFT code", "known_error": "In our tests on over 100 crystals, our DFT code's and VASP's mean charges of an element differed by 0.01 e in the median, and by about 0.3 e at most, in perchlorates, where our DFT code's match a calculation with all the electrons."}, "notes": ["Sites are numbered by element in the order of the structure's list, and are given only where an element's atoms differ by 0.05 e or more.", "A Bader charge is not an oxidation state: in a salt it's usually smaller, and in an alloy it also counts how the atoms share the space.", "Our own script averages the atoms' charges, and gives any maximum of the density on a bond between two like atoms of a non-metal or metalloid to those atoms.", "The values leave out spin–orbit coupling.", "The remaining notes are on the crystal's structure and ground state.", "In our tests on five chlorides and bromides, the gap in r²SCAN with a U was up to 1.5 eV too narrow.", "With spin–orbit coupling a gap in r²SCAN+U+rVV10 is usually too narrow, so it needn't be nearer the real one than the gap without.", "r²SCAN+U+rVV10 can choose the wrong magnetic order, or give one to a crystal that really has none."], "caution": "The crystal's structure or ground state is in some doubt; see the notes after the results.", "values": {"mean_charges_e": {"Rb": 0.83, "Tl": 0.65, "Co": 0.86, "I": -0.59}, "charges_of_unlike_sites_e": {"I1": -0.59, "I2": -0.63, "I3": -0.56}, "mean_basin_volumes_Å3": {"Rb": 29.4, "Tl": 34.4, "Co": 15.2, "I": 50.6}}, "structure": {"cell": {"a": 7.593, "b": 7.928, "c": 9.898, "beta": 109.23}, "sites": [["Rb", "2e", 0.2015, 0.25, 0.0402], ["Tl", "2e", 0.2754, 0.25, 0.5788], ["Co", "2e", 0.7901, 0.25, 0.2159], ["I", "2e", 0.575, 0.25, 0.3723], ["I", "2e", 0.6273, 0.25, 0.9375], ["I", "4f", 0.0185, -0.0047, 0.2863]], "relaxed_in": "r²SCAN+U+rVV10 (U = 2.3 eV on Co)", "starting_structure": "a calculated one from the Alexandria database"}, "ground_state": {"method": "r²SCAN+U+rVV10", "program": "our DFT code", "energy_above_hull_meV_per_atom": 7, "magnetic_order": "antiferromagnetic"}, "notes_on_the_results": {"notes": ["The remaining notes are on the crystal's structure and ground state.", "The ground state's band edges weren't searched for again with spin–orbit coupling, so its gap with that may be too wide."]}, "run_times": {"this_property": ["Our DFT code, r²SCAN+U+rVV10 single point with Bader charges (28 atoms, 36 k-points, spin-polarised): 2.3 min on 16 vCPUs (Intel Xeon)."]}}